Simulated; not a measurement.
{"formula": "Sr8Mg2Ga", "space_group": "C2/m", "property": "electric field gradients and quadrupole couplings", "method": {"name": "r²SCAN", "program": "dft", "known_error": "These runs use the DFT code's usual PAW data, as the ground state did."}, "notes": ["The gradients are for atoms at rest. Vzz is the tensor's principal value of largest size. A coupling is the size of eQVzz/h, for the isotope's tabulated quadrupole moment Q (Stone, IAEA, INDC(NDS)-0833, 2021). A site's number counts its element's sites in the structure's order.", "The gradients are those of the magnetic state, whose order, uneven filling of the orbitals or slight distortion can give a site a gradient or an asymmetry that the structure's symmetry forbids. Where it makes a site's atoms differ, the largest is given. An NQR line leaves out the hyperfine field of that order, which would split it."], "caution": "Some of these results are doubtful; see the notes after them.", "structure": {"cell": {"a": 21.188, "b": 5.987, "c": 7.976, "beta": 108.23}, "sites": [["Sr", "4i", 0.0917, 0, 0.4273], ["Sr", "4i", 0.1519, 0, 0.9637], ["Sr", "4i", 0.291, 0, 0.6972], ["Sr", "4i", 0.4774, 0, 0.2066], ["Mg", "4i", 0.319, 0, 0.2819], ["Ga", "2a", 0, 0, 0]], "relaxed_in": "r²SCAN", "starting_structure": "a calculated one from the Alexandria database"}, "values": {"sites": {"Sr1": {"Vzz_1e21_V_per_m2": -3.86, "asymmetry": 0.17, "isotope": "87Sr", "quadrupole_coupling_size_MHz": 28.5, "highest_NQR_line_MHz": 4.74}, "Sr2": {"Vzz_1e21_V_per_m2": -3.75, "asymmetry": 0.13, "isotope": "87Sr", "quadrupole_coupling_size_MHz": 27.6, "highest_NQR_line_MHz": 4.6}, "Sr3": {"Vzz_1e21_V_per_m2": 0.39, "asymmetry": 0.03, "isotope": "87Sr", "quadrupole_coupling_size_MHz": 2.9, "highest_NQR_line_MHz": 0.483}, "Sr4": {"Vzz_1e21_V_per_m2": 2.5, "asymmetry": 0.38, "isotope": "87Sr", "quadrupole_coupling_size_MHz": 18.4, "highest_NQR_line_MHz": 3.04}, "Mg": {"Vzz_1e21_V_per_m2": 0.43, "asymmetry": 0.47, "isotope": "25Mg", "quadrupole_coupling_size_MHz": 2.07, "highest_NQR_line_MHz": 0.596}, "Ga": {"Vzz_1e21_V_per_m2": 2.33, "asymmetry": 0.19, "Vzz_axis": "at 34° to its shortest bond (to Sr)", "isotope": "69Ga", "quadrupole_coupling_size_MHz": 9.63, "highest_NQR_line_MHz": 4.84}}}, "ground_state": {"method": "r²SCAN", "program": "dft", "energy_above_hull_meV_per_atom": null, "magnetic_order": "ferromagnetic"}, "notes_on_the_results": {"notes": ["At Sr1, Sr2, Sr3, Sr4 and Mg, a coarser mesh of k-points may change the gradient by up to a quarter, or by 0.04 × 10²¹ V/m² where it is small.", "The remaining notes are on the crystal's structure and ground state.", "DFT often gives a metal weak moments that the real one lacks, so this one's may not be real.", "We don't give the energy above the hull, which is in doubt."]}, "run_times": {"this_property": ["r²SCAN single point with electric field gradients (11 atoms, 432 k-points, spin-polarised): 5.9 min on 16 vCPUs (Intel Xeon).", "r²SCAN single point with electric field gradients on a coarser k-mesh as a check (11 atoms, 200 k-points, spin-polarised): 60 s on 16 vCPUs (Intel Xeon).", "Together these used 1.8 vCPU-hours."]}}